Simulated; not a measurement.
{"formula": "AgGa2S4", "space_group": "P-42m", "property": "magnetic moments under pressure", "method": {"name": "r²SCAN, from cells of slightly less and more volume with the shape and atoms relaxed, at 0 K", "program": "dft", "known_error": "In our tests of r²SCAN on three strongly magnetic metals, the net moment's fall with pressure was within 12% of the measured one in two of them, but three times too small in YFe₂, and in 29 crystals whose d ln m/d ln V was 1 or more, another meta-GGA found no magnetic order in half, and typically differed by a factor of two in the rest."}, "caution": "The crystal's structure or ground state is in some doubt; see the notes after the results.", "values": {"log_moment_slope_with_log_volume": 6.45, "hydrostatic_bulk_modulus_GPa": 45.4}, "structure": {"cell": {"a": 5.063, "c": 6.052}, "sites": [["Ag", "1a", 0, 0, 0], ["Ga", "2f", 0.5, 0, 0.5], ["S", "4n", 0.2669, 0.2669, 0.2669]], "relaxed_in": "r²SCAN", "starting_structure": "a calculated one from the Alexandria database"}, "ground_state": {"method": "r²SCAN", "program": "dft", "energy_above_hull_meV_per_atom": 98, "magnetic_order": "ferromagnetic", "kind_of_order_is_decided_in_this_method": false}, "notes_on_the_results": {"notes": ["With 2% less and more volume (steps of 0.02 in ln V), and the shape and atoms relaxed, in the same magnetic order, the pressure changes by +0.95 and −0.87 GPa, which is a bulk modulus of 45.4 GPa. Each 1% of volume changes a by 0.27% and c by 0.46%.", "The integral of the spin density's size, which is 0.06 μB per atom, changes by −12.97% when squeezed and by +12.82% when stretched, so d ln m/d ln V is 6.45. The net moment changes by −0.050 and +0.049 μB per formula unit.", "The remaining notes are on the crystal's structure and ground state.", "The magnetic order is undecided, since no order with opposed spins was tried. DFT often gives a metal weak moments that the real one lacks, so this one's may not be real."]}, "run_times": {"this_property": ["r²SCAN relaxation in a fixed cell, 5 runs (7 atoms, 588 k-points, spin-polarised): from 11 s (2 steps) to 30 s (3 steps) on 16 vCPUs, summing to 1.9 min."]}}